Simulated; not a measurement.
{"material": "amorphous Sb₂₅Te₆₆Se₉", "family": "chalcogenide glasses", "design": {"Ge": 0, "As": 0, "Sb": 25, "Si": 0, "Ga": 0, "chalcogens": {"Te": 88, "Se": 12}}, "nominal_atomic_percent": {"Sb": 25, "Te": 66.0, "Se": 9.0}, "method": "One small cell of this glass, which a learned potential quenched from the melt. r²SCAN-D3 in the DFT code relaxed the atoms without spin, in a cell whose volume the potential had set, and HSE06 was run on the result. A gap lies between a cell's highest filled and lowest empty levels at Γ. The gap without tail states leaves about four orbitals per hundred atoms out of each band. The formation energy is from the elements' crystals, with no correction. The quench is many orders of magnitude faster than any real melt's, and the glass has no hydrogen or pores, so a deposited film may be denser or lighter. This composition may crystallise or unmix when it is really melted. In tests r²SCAN-D3 lowered the potential's resting cells by 20 to 75 meV/atom, so the potential's structures are approximate. No glass with Sb and without Ge was compared with measurements. In such selenides this potential has given Sb four Se at 2.72 Å, where measured Ge–Ga–Sb–Se glasses have three at 2.58 Å, so this network may be its artefact.", "check_against_measurements": "None of these values has been checked against measurements.", "atoms_in_the_cell": {"Sb": 20, "Se": 7, "Te": 53}, "shows_crystalline_order": false, "formation_energy_ev_per_atom": -0.004, "r2scan_gap_ev": 0.344, "r2scan_gap_without_tail_states_ev": 0.931, "hse06_gap_ev": 0.541, "hse06_gap_without_tail_states_ev": 1.208, "relaxation": {"converged": true, "steps": 30, "energy_change_ev": -3.672, "largest_force_left_ev_per_angstrom": 0.043}, "structure_from_the_learned_potential": {"cubic_cell_side_angstrom": 13.963, "positions_angstrom": {"Sb": [[0.113, 13.411, 10.64], [4.899, 13.331, 2.161], [10.957, 3.238, 5.34], [12.076, 2.393, 13.191], [9.74, 4.785, 1.59], [0.845, 6.077, 11.539], [9.293, 12.523, 12.787], [1.32, 9.942, 2.942], [12.169, 12.768, 6.226], [7.243, 10.502, 9.623], [8.496, 0.492, 7.321], [12.543, 2.344, 8.283], [4.036, 7.94, 11.674], [8.706, 4.083, 12.003], [5.439, 4.42, 6.903], [1.643, 4.818, 5.744], [11.716, 11.228, 1.8], [0.886, 0.046, 1.613], [4.87, 3.157, 11.329], [8.096, 10.337, 2.056]], "Se": [[6.994, 4.033, 10.0], [3.065, 6.011, 10.152], [10.575, 2.246, 1.385], [1.715, 8.074, 12.966], [10.196, 1.956, 11.445], [13.53, 12.386, 3.444], [3.043, 3.711, 7.634]], "Te": [[5.514, 11.214, 3.936], [6.727, 1.226, 3.531], [4.706, 0.86, 9.409], [13.14, 10.023, 11.156], [4.551, 4.78, 4.149], [13.257, 5.061, 7.437], [7.753, 7.194, 1.908], [2.475, 1.821, 13.321], [13.756, 2.844, 3.646], [5.343, 9.922, 0.043], [10.167, 0.565, 4.701], [0.266, 0.94, 6.3], [7.59, 7.154, 13.016], [2.876, 10.302, 10.138], [10.662, 9.45, 7.564], [9.735, 9.835, 13.591], [8.195, 10.643, 6.911], [5.285, 7.301, 7.403], [9.702, 6.528, 7.599], [10.611, 5.827, 10.702], [8.737, 13.183, 1.49], [13.746, 5.148, 2.069], [3.084, 7.815, 1.95], [8.33, 4.131, 4.211], [8.598, 6.896, 4.99], [13.518, 8.443, 5.307], [6.753, 7.636, 9.858], [4.733, 10.982, 8.246], [2.24, 11.651, 0.672], [3.022, 11.061, 5.245], [12.451, 13.379, 13.239], [11.835, 5.706, 13.225], [4.847, 7.559, 4.102], [0.323, 10.817, 7.059], [11.463, 6.208, 3.436], [2.812, 13.11, 11.838], [2.366, 4.472, 0.366], [0.391, 2.308, 10.508], [10.252, 10.101, 3.951], [5.798, 0.979, 6.244], [7.29, 0.094, 10.014], [5.098, 5.634, 13.473], [6.556, 1.66, 13.127], [2.03, 7.587, 6.348], [6.28, 11.953, 12.435], [13.549, 7.783, 9.565], [6.128, 3.293, 1.352], [9.189, 3.256, 7.695], [11.252, 13.491, 8.872], [2.879, 0.681, 3.579], [1.769, 13.195, 8.064], [13.211, 8.935, 1.186], [10.372, 9.948, 10.401]]}}, "structure_relaxed_by_dft": {"cubic_cell_side_angstrom": 13.963, "positions_angstrom": {"Sb": [[0.088, 13.316, 10.533], [4.629, 13.43, 1.71], [10.658, 3.248, 5.087], [12.116, 2.666, 13.302], [9.76, 5.123, 1.519], [0.501, 5.816, 10.857], [9.883, 12.715, 12.589], [1.162, 9.798, 2.953], [12.439, 12.614, 6.152], [7.135, 11.015, 10.152], [8.853, 0.194, 7.431], [12.507, 2.453, 8.355], [3.808, 7.464, 11.315], [8.456, 3.905, 12.405], [5.343, 3.425, 6.776], [2.048, 5.084, 5.681], [11.81, 11.292, 1.661], [0.739, 0.512, 2.063], [4.791, 3.01, 11.458], [8.068, 10.764, 1.75]], "Se": [[6.925, 4.103, 10.333], [2.878, 5.456, 9.723], [10.571, 2.676, 1.544], [1.464, 7.678, 12.488], [10.258, 2.164, 11.566], [13.554, 12.445, 3.491], [2.78, 3.113, 7.208]], "Te": [[5.419, 11.216, 3.248], [6.88, 1.05, 3.197], [4.879, 0.769, 9.481], [13.115, 9.864, 10.855], [4.75, 4.787, 4.363], [13.358, 5.026, 7.364], [7.023, 7.76, 2.227], [2.38, 1.67, 13.514], [0.169, 2.932, 3.855], [5.07, 9.048, 13.751], [10.201, 0.361, 4.799], [0.29, 0.897, 6.463], [7.357, 7.425, 12.995], [2.944, 10.185, 10.342], [10.357, 9.83, 7.487], [9.979, 9.964, 13.551], [8.049, 11.241, 7.043], [7.04, 7.058, 7.289], [9.716, 6.339, 7.5], [9.991, 6.12, 11.338], [9.173, 13.472, 1.233], [13.824, 5.156, 2.22], [2.913, 7.539, 2.762], [8.242, 4.36, 3.929], [8.641, 7.287, 4.408], [13.617, 8.788, 5.133], [7.025, 7.924, 10.1], [4.814, 10.935, 8.503], [2.152, 11.985, 0.48], [3.194, 11.192, 5.196], [12.605, 13.274, 13.23], [11.95, 5.638, 13.246], [4.178, 8.5, 5.06], [0.692, 10.674, 6.942], [11.565, 6.249, 3.42], [2.734, 12.99, 11.877], [1.935, 4.372, 13.804], [0.294, 2.254, 10.562], [10.007, 10.202, 3.787], [5.873, 0.768, 5.817], [7.442, 0.123, 10.315], [4.527, 5.387, 13.61], [6.436, 1.568, 13.3], [3.166, 7.14, 7.457], [6.036, 11.499, 12.842], [13.345, 7.696, 9.044], [5.657, 3.216, 1.569], [9.271, 3.418, 7.624], [11.269, 13.406, 8.822], [2.985, 0.53, 3.748], [2.022, 13.454, 8.112], [13.315, 9.007, 0.971], [10.363, 9.813, 10.406]]}}, "run_times": ["a learned potential's quench at 0.5 K/ps in LAMMPS, 4 melts to a run, 4 runs (400 atoms): 3,754 to 7,328 s each on 4 vCPUs (AMD EPYC, Intel Xeon).", "a learned potential's quench of 6 small cells in LAMMPS (80 atoms): 258 s on 4 vCPUs (AMD EPYC).", "r²SCAN-D3 relaxation, 6 runs (79 to 82 atoms): 245 to 904 s each on 16 vCPUs (AMD EPYC, Intel Xeon).", "r²SCAN-D3 single point, 6 runs (79 to 82 atoms): 11 to 19 s each on 16 vCPUs (AMD EPYC, Intel Xeon).", "HSE06 single point, 6 runs (79 to 82 atoms): 32 to 77 s each on 16 vCPUs (AMD EPYC, Intel Xeon)."]}